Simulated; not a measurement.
{"material": "amorphous La₆₁Si₂₂Al₁₁Zr₆ oxide", "nominal_atomic_percent": {"Al": 4.17, "La": 23.11, "O": 62.12, "Si": 8.33, "Zr": 2.27}, "how_its_cells_were_made": "The learned potential PET-MAD-S 1.6 cooled 6 melts of about 100 atoms (starting temperature 3400 to 4400 K) at 75 to 97 K/ps, with its pressure corrected to DFT's, to 45% of their starting temperature, and then to 300 K in a few ps. VASP, in r²SCAN+rVV10 without spin, then relaxed each glass's atoms and volume at 0 K. Springs kept the hot anions from pairing. So fast a quench leaves more disorder than a real glass has, and the composition may really crystallise or unmix.", "cells": 6, "density": {"method": "The volume that VASP's r²SCAN+rVV10 gave after the learned potential's quench.", "known_error": "It was 4% from the measured density (root mean square) in 45 oxide glasses and dense films.", "g_per_cm3": 5.32}, "thermal_conductivity": {"method": "Calculated by the harmonic theory of Allen and Feldman, in r²SCAN+rVV10 without spin, by our plane-wave PAW DFT code. That relaxed each cell's atoms again at its volume, to 0.003 eV/Å, and found its force constants by perturbation theory, at 500 eV and Γ. They were interpolated to 4×4×4 wavevectors, with the long-ranged forces of the Born charges. A mode's diffusivity sums its couplings to the others by the heat flux, and we gave that sum's delta function a Gaussian's standard deviation of 0.95 to 1 meV, which is four spacings of the lower half of the modes. The modes have Bose–Einstein statistics, and the structure is frozen at every temperature. Anharmonicity, the long free paths of sound waves, any electrons' heat and a film's interfaces are left out.", "known_error": "It usually reads low, and it failed its check on films. For about 55 bulk oxide glasses at room temperature, it gave a median 0.8 of the measured value, and 0.65 to 1.1 for eight in ten. About a quarter of those were measured as diffusivities, which we multiplied by our own heat capacities. For 19 oxide and nitride films the median was 0.8 too, but that range was 0.5 to 1.6, and it predicted the changes between one laboratory's films no better than assuming none. In–Zn and In–Ga–Zn oxides read 0.45 to 0.75, and no oxide of Hf or Zr could be checked. Other temperatures are nearly unchecked, and the cold values can be much lower still, as Si₃N₄'s was at 100 K.", "numerical_tests": "In tests on three to fourteen oxide cells each, other k-points, a higher cutoff or HSE06 moved the value at 300 K by under 2%. Twice the atoms moved Al₂O₃'s by 2%, and SiO₂'s by −1 ± 8%. VASP's force constants, with our own sum, agreed within 3% in two cells.", "cautions": ["Some of these results are doubtful; see the notes after them."], "at_300_k_w_per_m_k": 0.682, "its_standard_error_over_the_cells": 0.01, "by_cell_at_300_k_w_per_m_k": {"1": 0.707, "2": 0.664, "3": 0.704, "4": 0.668, "5": 0.651, "6": 0.7}, "thermal_diffusivity_at_300_k_mm2_per_s": 0.323, "by_temperature_w_per_m_k": {"100 K": 0.38, "150 K": 0.505, "200 K": 0.588, "250 K": 0.644, "300 K": 0.682, "400 K": 0.729, "500 K": 0.754, "600 K": 0.77}, "notes_on_the_results": {"cautions": ["In cell 4, some interpolated modes away from Γ are imaginary, and are left out."]}}, "minimum_thermal_conductivity": {"method": "Cahill and Pohl's formula, for comparison, with the speeds of sound from Voigt's averages of VASP's r²SCAN+rVV10 elastic constants. For those a learned potential proposed how the ions follow a strain.", "known_error": "For about 75 oxides and nitrides, the value at 300 K was a median 1.0 times the measured one, and 0.7 to 1.6 for eight in ten. Such cells' Young's moduli average about a fifth under the measured ones, so the speeds are probably a tenth low.", "longitudinal_and_transverse_speeds_km_per_s": [4.9, 2.44], "at_300_k_w_per_m_k": 0.82, "at_high_temperature_w_per_m_k": 0.9}, "thermodynamics": {"method": "Our harmonic sums over the same r²SCAN+rVV10 modes of our DFT code, at constant volume.", "known_error": "They weren't checked against measurements. They leave out anharmonicity, expansion, the glass transition and the configurational entropy.", "heat_capacity_j_per_g_k": {"100 K": 0.185, "150 K": 0.265, "200 K": 0.323, "250 K": 0.366, "300 K": 0.397, "400 K": 0.44, "500 K": 0.465, "600 K": 0.48}, "vibrational_entropy_at_300_k_j_per_k_and_mole_of_atoms": 21.6, "zero_point_energy_mev_per_atom": 68.1}, "vibrations": {"method": "Our sums over the same harmonic r²SCAN+rVV10 modes and Allen–Feldman diffusivities of our DFT code, with the cells pooled. A participation ratio is 1 where all atoms share a mode's energy equally.", "known_error": "They weren't checked against measurements. In four cells of various glasses, VASP's wavenumbers agreed within about 5 cm⁻¹ (root mean square). So small a cell describes the lowest band poorly, and overstates a localised mode's participation ratio.", "columns": ["per cent of the modes", "their mean diffusivity in mm²/s", "per cent of the conductivity at 300 K", "their mean participation ratio at Γ", "per cent of the infrared intensity at Γ, by the Born charges of every cell"], "by_wavenumber_per_cm": {"0 to 100": [11.8, 0.531, 25.4, 0.22, 1.8], "100 to 200": [20.6, 0.352, 28.4, 0.34, 11.4], "200 to 300": [17.5, 0.256, 16.3, 0.39, 21.2], "300 to 400": [14.0, 0.296, 13.4, 0.32, 17.4], "400 to 500": [11.4, 0.316, 10.1, 0.36, 11.1], "500 to 600": [8.1, 0.241, 4.7, 0.3, 5.2], "600 to 700": [3.0, 0.07, 0.4, 0.11, 2.9], "700 to 800": [2.9, 0.058, 0.3, 0.06, 5.3], "800 to 900": [4.7, 0.064, 0.3, 0.07, 9.0], "900 to 1000": [4.6, 0.114, 0.5, 0.08, 11.0], "1000 to 1100": [1.5, 0.089, 0.1, 0.05, 3.5], "1100 to 1200": [0.1, 0.014, 0.0, 0.02, 0.1]}}, "dielectric_response": {"method": "Perturbation theory in r²SCAN+rVV10 by our DFT code, on a shifted 2×2×2 mesh, with the ions' part from the harmonic modes at Γ. One soft mode can dominate that part in a cell, so these are medians over every cell.", "known_error": "These weren't themselves checked against measurements. In 356 oxide cells both constants were a median 2% above those of a method in VASP, whose static constant erred by about 25% against measured oxides. That one was 1.6 to 1.8 times too high for five of nine films with much La or Zr, and only 0.4 to 0.6 of the four highest measured constants, those of Nb₂O₅, SrTa₂O₆, LaLuO₃ and a bismuth borate.", "electronic_dielectric_constant": 3.72, "static_dielectric_constant": 19.3, "mean_born_charges_e": {"Al": 2.71, "La": 4.04, "O": -2.29, "Si": 3.17, "Zr": 4.7}}, "run_times": ["r²SCAN+rVV10 relaxation, perturbation theory with a field and Allen–Feldman sums in our DFT code, 6 runs (98 to 103 atoms): 537 to 683 s each on 16 vCPUs (AMD EPYC)."]}